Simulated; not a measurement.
{"formula": "HfCo2Ir", "space_group": "P4/mmm", "property": "plasma frequency and Fermi velocity", "method": {"name": "r²SCAN", "program": "The DFT code and BoltzTraP2 26.3.1", "known_error": "In our tests on 28 metals, its plasma frequencies missed the measured ones by 13% in the median and were mostly too high, most of all in the magnets Fe and FeSn, at 1.7 and 2.6 times the measured."}, "notes": ["BoltzTraP2 interpolated the bands from 180 irreducible k-points. The sums over the Fermi surface are at 300 K, without spin–orbit coupling. The plasma frequency is Drude's, unscreened. All electrons are taken to have one mean free path λ, which isn't calculated. Correlations that make electrons heavier are left out.", "These are the figures of the magnetic order that is given, and can change much with that order.", "The remaining notes are on the crystal's structure and ground state.", "r²SCAN puts the magnetic metals Cr, Fe and Co too low in energy beside many of their compounds, so one that has been made can seem unstable, most of all where that element is among its competing phases.", "r²SCAN can give a metal moments that are too large, or that the real one lacks, and can choose the wrong order."], "structure": {"cell": {"a": 3.743, "c": 4.006}, "sites": [["Hf", "1a", 0, 0, 0], ["Co", "2e", 0, 0.5, 0.5], ["Ir", "1c", 0.5, 0.5, 0]], "relaxed_in": "r²SCAN", "starting_structure": "a calculated one from the Alexandria database"}, "values": {"plasma_frequency_eV": 3.32, "rms_fermi_velocity_1e5_m_per_s": 2.99, "resistivity_times_mean_free_path_1e-16_ohm_m2": 14.9, "lowest_plasma_frequency_eV": 1.71, "highest_plasma_frequency_eV": 3.88, "resistivity_times_mean_free_path_along_best_axis_1e-16_ohm_m2": 11.2, "resistivity_times_mean_free_path_along_worst_axis_1e-16_ohm_m2": 43.4}, "ground_state": {"method": "r²SCAN", "program": "dft", "energy_above_hull_meV_per_atom": 138, "magnetic_order": "antiferromagnetic"}, "notes_on_the_results": {"notes": ["The plasma frequency is 3.88 eV in the ab plane and 1.71 along c, with a root mean square of 3.32. On their own k-mesh, these sums have 0.66 states per eV and atom at the Fermi level.", "The resistivity times λ is 11.2 × 10⁻¹⁶ Ω m² in the ab plane and 43.4 along c, with a harmonic mean of 14.9."]}, "run_times": {"this_property": ["r²SCAN single point with band energies, 3 runs (8 atoms, 768 k-points, spin-polarised): from 14 s (bands at 75 k-points) to 36 s (bands at 320 k-points) on 16 vCPUs (AMD EPYC), summing to 68 s.", "BoltzTraP2, band interpolation and Boltzmann transport, 2 runs (8 atoms, 12 bands): 7 s (75 irreducible k-points) and 7 s (180 irreducible k-points) on 4 vCPUs (AMD EPYC).", "Together these used 19 vCPU-minutes."]}}